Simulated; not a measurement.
{"formula": "LaBi5O9", "space_group": "Cm", "property": "piezoelectric response", "method": {"name": "r²SCAN, from the Berry phases and stresses of strained cells, the Born charges and the vibrations at Γ, at 0 K", "program": "dft", "known_error": "In our tests of r²SCAN on three crystals like wurtzite, d₃₃ was 2 to 20% from the measured one, and a soft crystal's coefficients, or those whose electrons' and atoms' parts largely cancel, can be much further off."}, "notes": ["The values leave out spin–orbit coupling.", "The remaining notes are on the crystal's structure and ground state.", "The gap in r²SCAN is typically 20 to 30% too narrow, by our tests."], "caution": "The crystal's structure or ground state is in some doubt; see the notes after the results.", "structure": {"cell": {"a": 18.819, "b": 3.968, "c": 6.908, "beta": 97.45}, "sites": [["La", "2a", 0, 0, 0], ["Bi", "2a", 0.1577, 0, 0.3979], ["Bi", "2a", 0.3307, 0, 0.0764], ["Bi", "2a", 0.4778, 0, 0.4919], ["Bi", "2a", 0.6626, 0, 0.8857], ["Bi", "2a", 0.8267, 0, 0.6267], ["O", "2a", 0.0484, 0, 0.3526], ["O", "2a", 0.1464, 0, 0.055], ["O", "2a", 0.2764, 0, 0.7711], ["O", "2a", 0.3619, 0, 0.4539], ["O", "2a", 0.4463, 0, 0.1402], ["O", "2a", 0.5516, 0, 0.8506], ["O", "2a", 0.6541, 0, 0.557], ["O", "2a", 0.8605, 0, 0.9573], ["O", "2a", 0.9445, 0, 0.6534]], "relaxed_in": "r²SCAN", "starting_structure": "a calculated one from the Materials Project"}, "values": {"largest_longitudinal_e_C_per_m2": null, "largest_longitudinal_d_pC_per_N": null, "largest_shear_d_pC_per_N": null, "size_of_hydrostatic_d_pC_per_N": null, "largest_longitudinal_g_mV_m_per_N": null, "largest_thickness_coupling_k2_percent": null, "largest_shear_thickness_coupling_k2_percent": null, "largest_clamped_film_e31f_C_per_m2": null, "largest_harvesting_figure_GPa": null, "e_C_per_m2": null, "d_pC_per_N": null}, "ground_state": {"method": "r²SCAN", "program": "dft", "energy_above_hull_meV_per_atom": 77, "magnetic_order": "none"}, "notes_on_the_results": {"notes": ["No reliable coefficients were found. A vibration at Γ is imaginary, at 74i cm⁻¹, so in r²SCAN the crystal would distort, unless zero-point motion or heat holds it. The response to a strain is given only at a minimum. That vibration's kinetic energy is 67% Bi and 32% O. Moving the atoms along the vibration at 74i cm⁻¹ would lower the space group to P1.", "The remaining notes are on the crystal's structure and ground state.", "The crystal's relaxation moved far from the starting structure."]}, "run_times": {"this_property": ["r²SCAN DFPT Γ-point phonons, permittivity and Born charges with their ground state (15 atoms, 60 k-points, further k-points of its own for the field's response): 1.8 min on 16 vCPUs (AMD EPYC)."]}}